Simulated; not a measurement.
{"formula": "Fe3CoSi4", "space_group": "R3", "property": "magnetic ground state among collinear orders", "method": {"name": "r²SCAN", "program": "dft", "known_error": "On metals of V to Ni other than oxides and halides in our tests, it told rightly whether a magnet has a net moment or is an antiferromagnet in 82 of 96, made strong magnets' net moments 14% too large on average, and gave moments to 13 of 22 that have no magnetic order. Its competing phases and elements may have used one too. Put on one zero, their energies agreed within 0.13 meV per atom in nine of ten, but about one magnetic run in fifty ended in another state."}, "notes": ["The moments are spins alone, and a site's is that within a sphere whose radius is about 0.4 of its atom's shortest bond.", "A label such as Si1 counts that element's sites, in the structure's order.", "Moments that are too large can reverse the polarisation's sign, as they do in iron.", "In our tests r²SCAN made most magnetic metals' net moments too large, a few by over half. A weak moment can be several times too large, and even a large one may not be real."], "caution": "Some of these results are doubtful; see the notes after them.", "values": {"magnetic_order": "ferromagnetic", "kind_of_order_is_decided_in_this_method": true, "net_moment_μB_per_formula_unit": 3.2, "magnetisation_T": 0.43, "site_moments_μB": {"Fe": 1.14, "Co": 0.32, "Si1": -0.06, "Si2": -0.06}, "spin_polarisation_at_fermi_level_percent": -71, "list_of_orders": [{"order": "parallel spins", "energy_meV_per_magnetic_atom": 0}, {"order": "spins opposed in half of the Fe–Fe pairs at 2.71 Å and none of the Co–Fe pairs at 2.71 Å (0.5 μB on Co)", "energy_meV_per_magnetic_atom": 42}, {"order": "spins opposed in 1/3 of the Fe–Fe pairs at 2.71 Å (0.1 μB on Co)", "energy_meV_per_magnetic_atom": 43}]}, "structure": {"cell": {"a": 6.25, "c": 7.657}, "sites": [["Fe", "9b", 0.0186, 0.7603, 0], ["Co", "3a", 0, 0, 0.5208], ["Si", "3a", 0, 0, 0.2261], ["Si", "9b", 0.1032, 0.3931, 0.4307]], "relaxed_in": "r²SCAN", "starting_structure": "a calculated one from the Open Quantum Materials Database"}, "ground_state": {"method": "r²SCAN", "program": "dft", "energy_above_hull_meV_per_atom": 0}, "notes_on_the_results": {"notes": ["By their coarse meshes of k-points, the list's energies can be several meV off.", "The polarisation is averaged over about 0.1 eV, and is negative since it favours the minority spin.", "This is the lowest state found from 16 collinear starts. The list's distances and energies, per Fe, are from rougher runs with fewer k-points, on the structure relaxed from parallel spins. With the two compared states relaxed and with the full k-points, the best other state (spins opposed in 1/3 of the Fe–Fe pairs at 2.71 Å and 1/3 of Co–Fe at 2.71 Å) lies 29 meV per Fe higher. The list leaves out further states, from +43 up."]}}